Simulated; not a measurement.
{"formula": "LiTiO(AsO4)", "space_group": "Pnma", "property": "lattice thermal conductivity", "of": {"temperature_K": 600}, "method": {"name": "the phonons' Boltzmann equation with three-phonon, four-phonon and isotope scattering, and wave-like tunnelling between branches, on forces from r²SCAN", "program": "The DFT code, phono3py 4.13 and FourPhonon 1.3, with our own scripts for the force constants", "known_error": "In our tests near 300 K, some in PBEsol, crystals that were too anharmonic for this method or had imaginary modes came out at 0.3 to 4 times the measured value."}, "notes": ["The crystal is taken as perfectly ordered, and any mixing of its elements on one kind of site, as in a solid solution, would usually lower the conductivity, and greatly if their masses differ widely.", "An element's sites are numbered in the order in which the structure lists them.", "Wavevectors q are in the reciprocal axes of the conventional cell.", "The remaining notes are on the crystal's structure and ground state.", "In a wide-gap oxide of Ti, V, Nb, Ta, Mo or W, the gap in r²SCAN is typically 0 to 15% below the measured edge of absorption, by our tests."], "caution": "Some of these results are doubtful; see the notes after them.", "values": {"conductivity_W_per_m_K": null}, "structure": {"cell": {"a": 7.506, "b": 6.589, "c": 7.46}, "sites": [["Li", "4a", 0, 0, 0], ["Ti", "4c", 0.1641, 0.25, 0.2756], ["As", "4c", 0.3734, 0.25, 0.8694], ["O", "4c", 0.0627, 0.25, 0.5099], ["O", "4c", 0.1888, 0.25, 0.9993], ["O", "4c", 0.3845, 0.25, 0.3348], ["O", "8d", 0.126, 0.5459, 0.2352]], "relaxed_in": "r²SCAN", "starting_structure": "a calculated one from the Materials Project"}, "ground_state": {"method": "r²SCAN", "program": "dft", "energy_above_hull_meV_per_atom": 0, "magnetic_order": "none"}, "notes_on_the_results": {"notes": ["The conductivity isn't settled, since at 600 K the calculated widths of its phonons are on average 25.2% of their frequencies, counting none as over 100%, and we trust this perturbation theory only up to 8%. Without four-phonon scattering, whose calculated rates are unsure once they are so high, the mean width would be 8.6%. The fitted force constants give no imaginary phonon.", "The solution itself came to 1.37 W/(m K), as a mean over directions. That and the figures below may be far off, and count as no values. In our tests, crystals that were too anharmonic mostly came out at 0.4 to 0.9 times their measured conductivities, but CuI at 4 times. The force constants were fitted to the forces in 46 randomly displaced supercells, with Born charges found by perturbation theory with r²SCAN.", "By direction, the solution came to 1.30 W/(m K) along a, 1.49 along b and 1.32 along c.", "The heat capacity is 3.24 MJ/(m³ K). In displacements as large as classical thermal motion's, the cubic forces are 22% of the harmonic ones. The strongest bonds set that figure, which says little of a loosely held atom. Over all the modes, most of which carry little heat, the phonons' widths are on average 25.2% of their frequencies, and would be 8.6% without four-phonon scattering. Four-phonon collisions make 34% of the scattering of those that carry the heat.", "Half of the heat is carried by phonons below 70 cm⁻¹, and nine tenths below 745, in a spectrum that reaches 991 and whose widest gap runs from 553 to 725. Half is carried by free paths of over 2.0 nm, in modes that hold 0.57% of the heat capacity. Half is carried by phonons that are faster than 3.2 km/s, and half by those that live longer than 0.50 ps. These medians follow whichever modes still carry the heat, so more scattering can raise them.", "By frequency, in steps of 100 cm⁻¹ from zero, the shares of the heat are 60, 6, 6, 9, 5, 2, 0 and 7%, with 4% above 800. By branch, counted from the lowest at each wavevector, the first 6 carry 20, 19, 17, 2, 2 and 1%, and the other 90 together 39%.", "These are the 8 modes with the largest shares of the heat on this mesh of 175 wavevectors, each with its number of equivalent wavevectors, its frequency, speed and lifetime, and their joint share: branch 3 at q = (0, 0, 1/5), ×2, 55 cm⁻¹, 5.8 km/s, 2.8 ps, 5.3%; branch 2 at q = (0, 0, 1/5), ×2, 37 cm⁻¹, 4.0 km/s, 5.7 ps, 5.3%; branch 2 at q = (1/5, 0, 0), ×2, 36 cm⁻¹, 4.0 km/s, 4.9 ps, 4.5%; branch 3 at q = (0, 1/7, 0), ×2, 58 cm⁻¹, 7.5 km/s, 1.5 ps, 3.7%; branch 3 at q = (1/5, 0, 0), ×2, 51 cm⁻¹, 5.4 km/s, 1.8 ps, 3.1%; branch 1 at q = (0, 1/7, 0), ×2, 24 cm⁻¹, 3.4 km/s, 5.8 ps, 2.9%; branch 1 at q = (1/5, 1/7, 1/5), ×8, 46 cm⁻¹, 3.1 km/s, 1.6 ps, 2.7%; branch 1 at q = (1/5, 1/7, 0), ×4, 44 cm⁻¹, 3.7 km/s, 2.1 ps, 2.6%. The modes nearest Γ also stand for the longer waves that the mesh misses, so their shares, and those of the lowest frequencies, depend on the mesh. The four-phonon rates are sampled at random, so the lifetime and share of a mode that is scattered mostly that way can be far off.", "It would be 30% higher without four-phonon scattering, the same with one isotope of each element, and the same by relaxation times. Tunnelling between modes gives 67% of it, or 0.92 W/(m K), which is left out of the shares of the heat above. Our own correction for the longest sound waves, which phono3py's mesh samples poorly, gives 6% of the conductivity. In grains of 100 nm, whose walls scatter every phonon, it is 1.34 W/(m K), or 98% as much. That includes 0.92 W/(m K) of tunnelling, which was calculated again with the walls' scattering added to the modes' widths. Of the heat in those grains, tunnelling aside, half is carried below 73 cm⁻¹ and nine tenths below 746, and the lowest three branches carry 53%. With tunnelling, the conductivity within such a grain is 1.27 W/(m K) along a, 1.47 along b and 1.28 along c. Tunnelling isn't calculated again for the mean values without four-phonon scattering and with one isotope of each element, but is held at 0.92 W/(m K).", "By the fitted force constants, the lowest optical mode at Γ is 61 cm⁻¹, with 80% of its kinetic energy on O (40% on O1 and 34% on O4) and 20% on As; and the lowest mode of the waves that double the cell, at q = (0, 0, 1/2), is 62 cm⁻¹, with 82% of its kinetic energy on O (36% on O4 and 31% on O1) and 13% on As. A mode can be low because its atoms are heavy, so these shares needn't show which atom is held most loosely.", "At 600 K its phonons are strongly damped. Heat then also shifts their frequencies, which is left out, and can change the value by a third or more. The widths and the four-phonon share may be too high, and the conductivity too low, since the crystal has stiff bonds, with phonons up to 991 cm⁻¹, and where such bonds swing, as in a molecular ion, this method can overstate four-phonon scattering.", "A separate calculation of its harmonic spectrum, by frozen waves, found no imaginary mode at its own wavevectors."]}, "run_times": {"this_property": ["Drawing of randomly displaced supercells: 3 s on 4 vCPUs (AMD EPYC).", "r²SCAN single point, 50 runs: from 7 s (128 atoms, 2 k-points) to 53 s (160 atoms, 2×2×2 k-mesh) on 16 vCPUs, summing to 16 min.", "r²SCAN DFPT permittivity and Born charges with their ground state (32 atoms, 36 k-points, further k-points of its own for the field's response): 24 s on 16 vCPUs (AMD EPYC).", "phono3py and FourPhonon, phonon Boltzmann transport with three-phonon scattering and randomly sampled four-phonon processes, after a fit of force constants to given forces (32 atoms, 175 three-phonon q-points): 6.0 min on 16 vCPUs (AMD EPYC).", "Together these used 5.9 vCPU-hours."]}}